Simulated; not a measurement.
{"formula": "SiH2Br6", "space_group": "C2/c", "property": "refractive index and optical absorption", "method": {"name": "r²SCAN+rVV10 by independent particles, moved to HSE06's gap, without excitons, local fields, phonons or spin–orbit coupling", "program": "dft", "known_error": "In our tests on three crystals of molecules or rare-gas atoms the refractive index was 6 to 9% too high, partly because their relaxed cells are denser than the measured ones."}, "notes": ["The onsets rest on HSE06's gap, which is too narrow in such crystals, and leave out excitons, which lower a real edge and so take back much of that error, or reverse it. In our two tests, that gap lay 0.3 and 0.4 eV above the measured edge of absorption.", "The remaining notes are on the crystal's structure and ground state.", "In a crystal of molecules, the gap in r²SCAN+rVV10 was typically 35 to 45% narrower than by G₀W₀ in our tests."], "caution": "Some of these results are doubtful; see the notes after them.", "values": {"refractive_index_at_long_wavelengths": 1.76, "electronic_permittivity": 3.11, "refractive_index_at_589_nm": 1.8, "refractive_index_at_589_nm_by_polarisation": {"perpendicular to the bc plane": 1.75, "along b": 1.81, "along c": 1.83}, "birefringence_at_long_wavelengths": 0.07, "birefringence_at_589_nm": 0.075, "abbe_number": 36, "onset_of_direct_absorption_at_1_per_μm_eV": 5.44, "onset_above_band_gap_eV": 0.15, "onset_of_direct_absorption_at_10_per_μm_eV": 5.71, "direct_absorption_at_589_nm_per_μm": 0, "efficiency_of_an_ideal_solar_cell_0.5_μm_thick_by_direct_absorption_percent": 0.0}, "structure": {"cell": {"a": 12.588, "b": 16.084, "c": 5.571, "beta": 116.52}, "sites": [["Si", "4e", 0, 0.1747, 0.25], ["H", "8f", 0.1401, 0.4819, 0.2958], ["Br", "8f", 0.1123, 0.0952, 0.1369], ["Br", "8f", 0.1138, 0.2534, 0.5902], ["Br", "8f", 0.1393, 0.4223, 0.0981]], "relaxed_in": "r²SCAN+rVV10", "starting_structure": "a calculated one from the Alexandria database"}, "ground_state": {"method": "r²SCAN+rVV10", "program": "dft", "energy_above_hull_meV_per_atom": 13, "magnetic_order": "none"}, "notes_on_the_results": {"notes": ["Every transition is moved up by 0.77 eV, which makes the least direct gap 5.32 eV, as in HSE06. The band gap in HSE06 is 5.29 eV, and without phonons nothing is absorbed between the two.", "The transition across r²SCAN+rVV10's least direct gap, at Γ, is weak: its Kane energy 2|p|²/m is 0.66 eV, as a mean over polarisations. The first transition at that point whose mean Kane energy is 1 eV or more lies 0.26 eV higher.", "Some polarisation reaches 1 per μm at 5.33 eV, and at 5.55 eV all of them do, a spread of 0.21 eV. The first polarisation lies at 41° from a and the last along b, 90° apart.", "Up to 12 eV, the mean ε₂, smoothed by 0.1 eV, has peaks of 1.0 at 6.0 eV, 4.4 at 8.0 eV, 6.1 at 9.0 eV and 5.8 at 10.5 eV.", "Spin–orbit coupling, which is left out, narrows the band gap by 0.06 eV, and may move the onsets by as much."]}, "run_times": {"this_property": ["HSE06 single point with band energies (18 atoms, 18 k-points, bands at 6 k-points): 11 s on 16 vCPUs (AMD EPYC).", "r²SCAN+rVV10 single point with independent-particle optics (18 atoms, 45 k-points, 138 bands, k·p interpolation between the k-points): 46 s on 16 vCPUs (Intel Xeon).", "r²SCAN+rVV10 single point with independent-particle optics (18 atoms, 45 k-points, 1 k-point for the optics, 50 empty bands): 31 s on 16 vCPUs (Intel Xeon).", "Together these used 23 vCPU-minutes."]}}